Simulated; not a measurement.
{"formula": "Bi2MnPdO6", "space_group": "R3", "property": "relaxed structure and formation energy", "method": {"name": "r²SCAN+U (U = 1.7 eV on Mn)", "program": "dft", "known_error": "On oxides and halides with a U in our tests, it missed measured formation enthalpies by 0.03 eV per atom and volumes by 1% on average. Its competing phases and elements may have used any of our builds. Put on one zero, their energies agreed within 0.13 meV per atom in nine of ten, but about one magnetic run in fifty ended in another state."}, "notes": ["A learned potential took the relaxation's first steps, and DFT finished it. No distortion of lower symmetry was looked for, except any that an order of spins or orbitals brings, so the crystal may be unstable against one.", "The values with spin–orbit coupling rest on a further run, with no atom moved and the spins started along c. All the others leave it out. In our tests on four compounds of Pb, formation energies lay 0.12 eV per atom below measured enthalpies on average without the coupling, and 0.03 below with it.", "The hull is built from a list of measured and predicted phases of these elements, in the same method. Most of those were relaxed by a learned potential and then loosely by DFT, which in a few left the potential's cell as it was.", "The energies of the metals with a U, and of O₂, F₂ and Cl₂, each have a shift that is fitted to measured formation enthalpies.", "A label such as Bi1 counts that element's sites, in the structure's order.", "Our list of phases has no other structure of this formula, so none was compared.", "Its gap is called direct or indirect in the zone of the magnetic cell, which is twice as large as the crystal's primitive cell and folds its bands.", "In our tests on oxides, the gap in r²SCAN with a U missed measured ones by 0.5 eV on average, and was about as often too wide as too narrow.", "r²SCAN+U can choose the wrong magnetic order, or give one to a crystal that really has none."], "values": {"formation_energy_eV_per_atom": -1.293, "energy_above_hull_meV_per_atom": 108, "band_gap_eV": 0.69, "gap_is_direct": false, "least_direct_gap_eV": 0.75, "density_g_per_cm3": 8.69, "volume_Å3_per_atom": 12.9, "magnetic_order": "antiferromagnetic", "kind_of_order_is_decided_in_this_method": true, "net_moment_μB_per_formula_unit": 0.0, "formation_energy_with_spin_orbit_eV_per_atom": -1.202, "band_gap_with_spin_orbit_eV": 0.65, "dimensions_of_bonding": 3, "is_polar": true, "nearest_neighbours_Å": {"Pd–O": 2.03, "Mn–O": 2.04, "Bi–O": 2.31}, "neighbours": {"Bi1": "6 O (3 at 2.31 and 3 at 2.48 Å)", "Bi2": "6 O (3 at 2.34 and 3 at 2.47 Å)", "Mn": "6 O (3 at 2.04 and 3 at 2.13 Å) [MnO₆ octahedron, angles 81 to 101°]", "Pd": "6 O (3 at 2.03 and 3 at 2.06 Å) [PdO₆ octahedron, angles 84 to 98°]", "O1": "1 Pd at 2.06 Å, 1 Mn at 2.13 Å and 2 Bi at 2.31 and 2.47 Å", "O2": "1 Pd at 2.03 Å, 1 Mn at 2.04 Å (Pd–O–Mn 152°) and 2 Bi at 2.34 and 2.48 Å"}, "shortest_distances_of_other_pairs_Å": {"Bi–Pd": 3.03, "Bi–Mn": 3.08, "Mn–Pd": 3.95, "Bi–Bi": 3.98}, "lowest_mixture_of_other_formulas": [{"formula": "Bi2PdO4", "space_group": "P4/ncc", "share_of_atoms": 0.389, "formation_energy_eV_per_atom": -1.184, "structure_is_from": "the Materials Project"}, {"formula": "BiMn2O5", "space_group": "Pbam", "share_of_atoms": 0.267, "formation_energy_eV_per_atom": -1.814, "structure_is_from": "the Materials Project"}, {"formula": "Bi3Mn3O11", "space_group": "Pn-3", "share_of_atoms": 0.189, "formation_energy_eV_per_atom": -1.637, "structure_is_by_analogy": true}, {"formula": "BiPd2O4", "space_group": "P-1", "share_of_atoms": 0.156, "formation_energy_eV_per_atom": -0.946, "structure_is_from": "the Materials Project"}], "energy_above_that_mixture_meV_per_atom": 108}, "structure": {"cell": {"a": 5.662, "c": 13.944}, "sites": [["Bi", "3a", 0, 0, 0], ["Bi", "3a", 0, 0, 0.496], ["Mn", "3a", 0, 0, 0.2206], ["Pd", "3a", 0, 0, 0.7131], ["O", "9b", 0.0994, 0.3532, 0.7863], ["O", "9b", 0.1031, 0.7436, 0.2876]], "relaxed_in": "r²SCAN+U (U = 1.7 eV on Mn)", "before_relaxation": {"source": "a calculated one from the Alexandria database", "space_group": "R3", "cell": {"a": 5.731, "c": 14.219}, "sites": [["Bi", "3a", 0, 0, 0], ["Bi", "3a", 0, 0, 0.4958], ["Mn", "3a", 0, 0, 0.221], ["Pd", "3a", 0, 0, 0.7117], ["O", "9b", 0.0898, 0.35, 0.7846], ["O", "9b", 0.095, 0.7315, 0.2869]]}}, "notes_on_the_results": {"notes": ["Through its 6 O, Bi1 shares a face with 1 Mn, edges with 3 Pd, and corners with 6 Bi (Bi–O–Bi 113 to 114°) and 3 Mn. Through its 6 O, Bi2 shares a face with 1 Pd, edges with 3 Mn, and corners with 6 Bi (Bi–O–Bi 113 to 114°) and 3 Pd. Through its 6 O, Mn shares a face with 1 Bi, edges with 3 Bi, and corners with 3 Bi and 6 Pd. Through its 6 O, Pd shares a face with 1 Bi, edges with 3 Bi, and corners with 3 Bi and 6 Mn.", "The formation energy is relative to rhombohedral Bi, Mn's fitted energy, fcc Pd (ferromagnetic in r²SCAN, unlike the real metal; the moments lower that metal by about 10 meV per Pd atom) and O₂'s fitted energy.", "Occupations of the d shells' natural orbitals, out of 1 for each spin, with U = 1.7 eV on Mn: Mn, majority 0.99 × 3, 0.89 × 2 and minority 0.13 × 2, 0.05 × 3.", "Spin–orbit coupling changes the gap by at most a third, and on average narrows the direct gaps by under a third of the least one, so the bands are taken not to be inverted by it."]}, "run_times": {"relaxation_and_ground_state": ["The learned potential PET-OMat, first guess at the structure, which DFT may not use (10 atoms): 9 s on 4 vCPUs (AMD EPYC).", "r²SCAN+U single point, 5 runs (10 atoms, spin-polarised): from 9 s (4×4×4 k-mesh) to 26 s (6×6×6 k-mesh, light settings) on 4 vCPUs (AMD EPYC), summing to 89 s.", "r²SCAN+U single point, 6 runs (spin-polarised): from 11 s (20 atoms, 81 k-points, light settings) to 39 s (20 atoms, 168 k-points) on 16 vCPUs (AMD EPYC), summing to 2.1 min.", "r²SCAN+U search for the lowest filling of the orbitals (10 atoms, 25 k-points, spin-polarised, light settings): 11 s on 4 vCPUs (AMD EPYC).", "r²SCAN+U relaxation, 2 runs (spin-polarised): 13 s (10 atoms, 5×5×5 k-mesh, 6 steps) and 31 s (20 atoms, 75 k-points, 5 steps) on 16 vCPUs (AMD EPYC).", "r²SCAN+U single point (10 atoms, 5×5×5 k-mesh, spin-polarised, light settings): 29 s on 4 vCPUs (AMD EPYC).", "r²SCAN+U single point with band energies, 4 runs (20 atoms, spin-polarised): from 23 s (60 k-points, bands at 11 k-points) to 95 s (168 k-points, bands at 286 k-points) on 16 vCPUs (AMD EPYC), summing to 3.4 min.", "r²SCAN+U+SOC single point with band energies, 2 runs (20 atoms, 60 k-points): 50 s (bands at 11 k-points) and 56 s (with a search for the band edges over many further k-points) on 16 vCPUs (AMD EPYC).", "Together these used 2.3 vCPU-hours."]}}